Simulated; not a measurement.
{"formula": "Mg4SnSe6", "space_group": "Cc", "property": "point defect", "of": {"defect": "Se on Sn's site"}, "method": {"name": "r²SCAN+rVV10 supercell at one k-point, searched from several starting structures in PBEsol, corrected for its size, and set against HSE06's band edges", "program": "VASP 6.6.1, with our DFT code for the band edges and the permittivity, and pydefect 0.10.1 for the correction"}, "notes": ["Charges from +2 to −2 were calculated, in a supercell of 66 atoms whose images lie 12.8 Å apart. There, at one mean-value k-point, away from Γ, VASP relaxed 20 defect structures with PBEsol, and then, with r²SCAN+rVV10, the best at each charge that the defect held. A relaxation stops, often at its first step in the second functional, once it is predicted to gain under 4 meV more in the first or 8 meV in the second, and that gain is counted. One that runs out of steps may have up to 50 meV left. The size correction (after Kumagai and Oba) uses a static permittivity of 9.3 to 11.1 by axis.", "The remaining notes are on the crystal's structure and ground state.", "The gap in r²SCAN+rVV10 is typically 20 to 30% too narrow, by our tests."], "caution": "Some of these results are doubtful; see the notes after them.", "structure": {"cell": {"a": 12.886, "b": 7.339, "c": 13.01, "beta": 108.16}, "sites": [["Mg", "4a", 0, 0.1007, 0], ["Mg", "4a", 0.1253, 0.1031, 0.7897], ["Mg", "4a", 0.152, 0.3814, 0.4848], ["Mg", "4a", 0.3499, 0.1494, 0.1223], ["Sn", "4a", 0.4153, 0.2772, 0.7435], ["Se", "4a", 0.0331, 0.2228, 0.5891], ["Se", "4a", 0.1172, 0.2661, 0.2883], ["Se", "4a", 0.1707, 0.266, 0.9825], ["Se", "4a", 0.3288, 0.0164, 0.8035], ["Se", "4a", 0.345, 0.2156, 0.5418], ["Se", "4a", 0.3928, 0.4018, 0.2919]], "relaxed_in": "r²SCAN+rVV10", "starting_structure": "a calculated one from the Alexandria database"}, "values": {"host_band_gap_eV": 2.68, "stable_charges": [2, 0, -1, -2], "transition_levels": [{"charges": "+2/0", "above_valence_band_eV": 1.14, "below_conduction_band_eV": 1.54}, {"charges": "0/-1", "above_valence_band_eV": 1.94, "below_conduction_band_eV": 0.74}, {"charges": "-1/-2", "above_valence_band_eV": 1.96, "below_conduction_band_eV": 0.72}], "formation_energy_with_fermi_level_at_valence_band_top_eV": {"+2": -0.91, "+1": 0.33, "0": 1.36, "-1": 3.31, "-2": 5.26}, "formation_energy_with_fermi_level_in_mid_gap_eV": 1.36, "growth_for_these_energies": {"favours_the_defect": "most", "chemical_potentials_from_elements_at_0_K_eV": {"Se": -0.07, "Sn": -1.2}, "in_equilibrium_with": ["the phases into which the crystal would decompose, in its place", "solid MgSe from the Materials Project", "solid SnSe₂ from the Materials Project", "solid MgSe₂ from the Materials Project"]}, "opposite_growth": {"chemical_potentials_from_elements_at_0_K_eV": {"Se": -0.37, "Sn": -0.58}, "in_equilibrium_with": ["the phases into which the crystal would decompose, in its place", "solid SnSe₂ from the Materials Project", "solid SnSe from the Materials Project"], "adds_to_formation_energy_eV": 0.92}, "unpaired_electrons": {"+2": 0, "0": 0, "-1": 1, "-2": 0}, "capture_of_a_carrier": {"charge_before": 2, "captures": "electron", "zero_phonon_line_eV": 1.44, "relaxation_energy_eV": 0.58, "mean_phonon_energy_meV": 17, "huang_rhys_factor": null, "classical_barrier_to_nonradiative_capture_eV": 0.32, "emission_peak_if_radiative_eV": 0.86, "emission_width_at_300_K_eV": 0.42}}, "ground_state": {"method": "r²SCAN+rVV10", "program": "our DFT code", "energy_above_hull_meV_per_atom": 100, "magnetic_order": "none"}, "notes_on_the_results": {"notes": ["Aligned by the mean electrostatic potential, HSE06's valence-band top lies 0.32 eV below r²SCAN+rVV10's, and its conduction-band bottom 0.15 eV above r²SCAN+rVV10's, whose gap is 2.22 eV with the supercell's settings. These values leave out spin–orbit coupling, which narrows the ground state's gap by 0.07 eV. Unless it is said below, a deep level stays put while those edges move, so its depth changes by that edge's shift.", "The level (+2/0) takes more than one electron at once (negative U), and there the charge +1 lies 0.10 eV higher.", "At a charge of +2, it has 3 Se at 2.34 to 2.45 Å, where Sn had 4 Se at 2.46 to 2.54 Å (of which 1 Se is now 3.40 Å away), and lies 0.5 Å off the site, and one Se atom has moved 1.2 Å away from the defect's site. At a charge of 0, it has 4 Se at 2.40 to 2.64 Å, where Sn had 4 Se at 2.46 to 2.54 Å. At a charge of −1, with one unpaired electron and 82% of the atoms' spin on two Se, it has 3 Se at 2.39 to 2.59 Å, where Sn had 4 Se at 2.46 to 2.54 Å (of which 1 Se is now 2.93 Å away), and lies 0.5 Å off the site. At a charge of −2, it has 3 Se at 2.38 to 2.65 Å and 1 Mg at 2.80 Å, where Sn had 4 Se at 2.46 to 2.54 Å (of which 1 Se is now 3.47 Å away), and lies 1.1 Å off the site, and one Mg atom has moved 1.1 Å towards the defect's site.", "These energies put the crystal 100 meV per atom above its competing phases of other formulas, so it is taken as level with them, which narrows the chemical potentials' range or fixes them.", "At a charge of +2 the defect can capture an electron from the conduction-band bottom, which frees 1.44 eV. The atoms then move, by 15.7 amu^½ Å in mass-weighted distance, and give 0.58 eV to phonons, so the emission peaks at 0.86 eV. Of that relaxation, 0.10 eV is the correction for the cell's size, mostly for the ions' polarisation beyond it. The motion and its forces are only those within the cell. By the forces that set off that motion, the phonons' mean energy is 17 meV, and so the Huang–Rhys factor is 34. That makes the band 0.24 eV wide at half its height in the cold, and 0.42 eV at 300 K. The two states' parabolas cross 0.32 eV up, which is the classical barrier to capture without light. Any error in HSE06's gap passes into these energies. This capture is at the level (+2/+1), 1.24 eV above the valence-band top and 1.44 eV below the conduction-band bottom. That isn't among the levels above, since the state at a charge of +1 misses being stable by 0.10 eV where it comes nearest. In that state, with one unpaired electron and 62% of the atoms' spin on three Se, it has 4 Se at 2.38 to 2.56 Å, where Sn had 4 Se at 2.46 to 2.54 Å. Stiff modes rule the phonons' mean energy, and far softer ones the atoms' motion, so that Huang–Rhys factor can't be trusted. In our tests in GaN, this method's emission peaks were 0.15 to 0.9 eV too low.", "With the Fermi level less than 0.46 eV above the valence-band top, or less than 0.05 eV below the conduction-band bottom, its energy is below zero, so it would form until it had pushed the Fermi level back. No growth is in equilibrium with so unstable a crystal. Its own atoms' chemical potentials are on average 0.10 eV higher than those that are used, and one element's may be many times that, which would shift the formation energies, but not the levels.", "The charge −1 is stable by only 0.01 eV, which is within this method's error, so it may not be stable at all. Only the nearest neighbours are listed, so longer bonds may be left out. HSE06 often makes so wide a gap too narrow, by a few tenths of an eV or, in the widest, by over 2 eV, so levels may lie further from one edge or both than is given, and one just inside the true gap may be missed. The edges' error also passes into the formation energies of charged states, and of those with a shallow or localised carrier."], "on_the_method": {"known_error": "This sort of defect wasn't checked systematically, but donors' levels deeper than 0.1 eV were 0.4 eV from measured ones on average, and anion vacancies' 0.6 eV; formation energies were 0.5 eV off for Schottky and Frenkel pairs, nearly all in halides, and a like calculation of neutral oxygen vacancies was 0.8 eV off."}}, "run_times": {"this_property": ["Our DFT code, r²SCAN single point (22 atoms, 18 k-points): 14 s on 4 vCPUs (AMD EPYC).", "Our DFT code, r²SCAN single point (22 atoms, 64 k-points): 22 s on 16 vCPUs (Intel Xeon).", "Our DFT code, r²SCAN single point with band energies, 4 runs (22 atoms): from 17 s (32 k-points, bands at 4 k-points) to 44 s (18 k-points, bands at 61 k-points) on 16 vCPUs (Intel Xeon), summing to 1.9 min.", "Our DFT code, HSE06 single point with band energies (22 atoms, 18 k-points, bands at 1 k-point): 2.5 min on 32 vCPUs (Intel Xeon).", "Our DFT code, r²SCAN DFPT Γ-point phonons, permittivity and Born charges with their ground state (22 atoms, 30 k-points, further k-points of its own for the field's response): 5.4 min on 16 vCPUs (Intel Xeon).", "pydefect, finite-size charge corrections, 21 runs: 2 to 3 s each on 4 vCPUs (Intel Xeon), summing to 44 s.", "Its runs, timed or not, include those on the perfect crystal, and any on an element, but not those behind its hull of competing phases."]}}